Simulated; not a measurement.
{"formula": "Rh3IrPt2", "space_group": "P4/mmm", "property": "Mössbauer parameters", "of": {"nucleus": "193Ir"}, "method": {"name": "r²SCAN", "program": "dft", "known_error": "These runs use the DFT code's usual PAW data, as the ground state did."}, "notes": ["The hyperfine field rests on the calculated magnetic order, leaves out its orbital and dipolar parts, which can be as large, and isn't given as a value. It has hardly been tested at this nucleus, and may be several times off.", "Spin–orbit coupling is left out, which can move the gradients at and beside Ir and Pt. In our tests it moved some heavy elements' by next to nothing, and Bi's in Bi₂Se₃ by over half.", "The gradients are those of the magnetic state, whose order, uneven filling of the orbitals or slight distortion can give a site a gradient or an asymmetry that the structure's symmetry forbids.", "The remaining notes are on the crystal's structure and ground state.", "The magnetic orders were compared without spin–orbit coupling, which is strong on Rh, and can change which is lowest.", "r²SCAN can give a metal moments that are too large, or that the real one lacks, and can choose the wrong order."], "caution": "The crystal's structure or ground state is in some doubt; see the notes after the results.", "structure": {"cell": {"a": 2.719, "c": 11.647}, "sites": [["Rh", "1a", 0, 0, 0], ["Rh", "2g", 0, 0, 0.3404], ["Ir", "1d", 0.5, 0.5, 0.5], ["Pt", "2h", 0.5, 0.5, 0.1686]], "relaxed_in": "r²SCAN", "starting_structure": "a calculated one from the Alexandria database"}, "values": {"sites": {"Ir": {"isomer_shift_mm_per_s": 0.58, "quadrupole_splitting_mm_per_s": -0.19, "Vzz_1e21_V_per_m2": -1.25, "asymmetry": 0, "Vzz_axis": "along c", "contact_hyperfine_field_T": null}}}, "ground_state": {"method": "r²SCAN", "program": "dft", "energy_above_hull_meV_per_atom": 7, "magnetic_order": "antiferromagnetic", "kind_of_order_is_decided_in_this_method": false}, "notes_on_the_results": {"notes": ["The parameters are for atoms at rest. Velocities are for the γ ray of 73 keV. The splitting has the sign of eQVzz, for the ground level's tabulated quadrupole moment Q of +751 mb (Stone, IAEA, INDC(NDS)-0833, 2021).", "At Ir, a coarser mesh of k-points changes the quadrupole splitting by 0.04 mm/s.", "At Ir the calculation gives a contact hyperfine field of zero.", "By Löwdin's projections in the DFT code, Ir's d orbitals hold 7.79 electrons, and dxy + dx²−y² − (dxz + dyz)/2 − dz² is −0.02, with z along the axis of Vzz. These counts move charge from anions to cations, so they compare only between sites with like neighbours, and to about 0.03 electron. A positive imbalance makes Vzz more positive, but uneven p orbitals, which aren't counted, often outweigh it.", "The isomer shift is against Ir metal, from the density at the nucleus by a straight line that is fitted to the measured shifts of 7 sites. So few sites make the known error itself unsure, and five of them are complex ions, which we calculated in salts of our own choice.", "The remaining notes are on the crystal's structure and ground state.", "The magnetic order is undecided, since the lowest states are too close to rank with confidence."]}, "run_times": {"this_property": ["r²SCAN single point with electric field gradients (12 atoms, 1,156 k-points, spin-polarised): 2.8 min on 16 vCPUs (Intel Xeon).", "r²SCAN single point with electric field gradients on a coarser k-mesh as a check (12 atoms, 676 k-points, spin-polarised): 2.2 min on 4 vCPUs (Intel Xeon).", "r²SCAN single point (12 atoms, 648 k-points, spin-polarised): 43 s on 16 vCPUs (AMD EPYC).", "Together these used 66 vCPU-minutes."]}}